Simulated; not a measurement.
{"material": "amorphous Si₀.₈In₀.₂O₁.₁₆N₀.₅ on 4H-SiC", "family": "amorphous insulators on GaN and silicon carbide", "design": {"channel": "4H-SiC", "host": "Si", "guest": "In", "share": 0.2, "nitrogen": 0.3}, "what": "one periodic stack of amorphous Si₀.₈In₀.₂O₁.₁₆N₀.₅ and 4H-SiC(0001), with two interfaces", "formula": "In9C120H24N25O58Si155", "method": "Quenched from the melt with the learned potential PET-MAD, and partly relaxed in r²SCAN with the channel's inner planes held. The barriers use this stack's line-up, HSE06 edges for the channel, and dielectric-dependent PBE0 edges for the vibrating glass. The channel is two mirrored halves, whose backs are capped with hydrogen and face each other across a gap.", "check_against_measurements": {"summary": "Barriers for holes were compared with 18 photoemission values from three groups, mostly of simple oxides on GaN. A change of insulator within one group's values was 0.63 eV off, against 1.03 eV for predicting no change, but among the metal oxides alone it was hardly better than predicting no change. Barriers for electrons failed the same check (1.6 eV off, no better than no change), and oxynitrides, the interface's own dipole and the other properties are unchecked.", "properties": {"barrier for holes": {"bar": "missed, with an error in a change of 0.63 eV, where 0.5 was allowed and predicting no change gives 1.03", "least_change_taken_as_resolved": "0.65 eV"}}, "failed": {"barrier for electrons": "an error in a change of 1.63 eV, against a bar of 0.50 and 1.60 for predicting no change"}}, "known_limit": "Against 12 measured cases on GaN and SiC, ten of this method's conduction edges were within about 0.8 eV, as often high as low. MgO's was about 3 eV too low, and that of an oxide of Al and Ti 1.5 eV too high. So a change in the barrier for electrons between insulators was no better than predicting none.", "caveats": ["By our own rule, a cell is partly crystallised if its cations' strongest Bragg peak is over half a perfect crystal's. Glassy ones have 0.15 to 0.4 of it, and some lie between.", "The hybrid's gaps of these glasses can miss those of real films by about 2 eV either way. Silica's is 9.9 eV against a measured 8.9 (Afanas'ev and Stesmans, 2000), and MgO's barriers on GaN are 2.3 eV for holes and 0.1 for electrons, against a measured 1.2 and 2.8 (Supardan and colleagues, 2019)."], "against_photoemission": "This very pair wasn't compared. In the check's SiO₂ on 4H-SiC, the insulator's conduction edge over the channel's valence edge is 0.13 eV above one group's measured value, and the barrier for holes is 0.88 eV above one group's measured value. Nitrogen moves the valence edge, and this design may miss by another amount.", "quench_ps": 13.8, "partly_crystallised": false, "strongest_bragg_peak_of_the_cations": 0.193, "barriers_ev": {"electrons": 0.711, "holes": 1.41}, "r2scan_gap_at_one_k_point_ev": 2.361, "largest_force_left_ev_angstrom": 0.071, "structure_from_learned_potential": {"lattice_angstrom": [[9.228, 5.328, 0.0], [-9.228, 5.328, 0.0], [0.0, 0.0, 47.415]], "sites_fractional": [["Si", 0.9983, 0.5004, 0.5787], ["Si", 0.1694, 0.837, 0.5756], ["Si", 0.9999, 0.0019, 0.5761], ["Si", 0.1636, 0.3382, 0.579], ["Si", 0.3375, 0.6731, 0.5777], ["Si", 0.3308, 0.1697, 0.579], ["Si", 0.495, 0.5, 0.5804], ["Si", 0.6675, 0.8385, 0.5786], ["Si", 0.5042, 0.0057, 0.5781], ["Si", 0.6719, 0.3466, 0.5795], ["Si", 0.8431, 0.6762, 0.579], ["Si", 0.8308, 0.1674, 0.5772], ["C", 0.1679, 0.6673, 0.5651], ["C", 0.3373, 0.0057, 0.5652], ["C", 0.1663, 0.1721, 0.5648], ["C", 0.3333, 0.5039, 0.5652], ["C", 0.5019, 0.8378, 0.5643], ["C", 0.5004, 0.3372, 0.5661], ["C", 0.6672, 0.6685, 0.5679], ["C", 0.8328, 0.0018, 0.564], ["C", 0.6675, 0.1752, 0.5651], ["C", 0.8369, 0.5074, 0.5646], ["C", 0.0027, 0.8374, 0.5628], ["C", 0.9984, 0.3348, 0.5651], ["Si", 0.1666, 0.6662, 0.5249], ["Si", 0.3346, 0.0017, 0.525], ["Si", 0.1667, 0.168, 0.525], ["Si", 0.3335, 0.5004, 0.5252], ["Si", 0.5004, 0.834, 0.5247], ["Si", 0.5002, 0.3341, 0.5256], ["Si", 0.6664, 0.6665, 0.526], ["Si", 0.833, 0.0, 0.5246], ["Si", 0.6666, 0.1687, 0.5251], ["Si", 0.834, 0.5013, 0.525], ["Si", 0.9999, 0.8334, 0.524], ["Si", 0.9998, 0.3334, 0.525], ["C", 0.1667, 0.5, 0.5117], ["C", 0.3333, 0.8333, 0.5117], ["C", 0.1667, 1.0, 0.5117], ["C", 0.3333, 0.3333, 0.5117], ["C", 0.5, 0.6667, 0.5117], ["C", 0.5, 0.1667, 0.5117], ["C", 0.6667, 0.5, 0.5117], ["C", 0.8333, 0.8333, 0.5117], ["C", 0.6667, 1.0, 0.5117], ["C", 0.8333, 0.3333, 0.5117], ["C", 0.0, 0.6667, 0.5117], ["C", 0.0, 0.1667, 0.5117], ["Si", 0.1667, 0.5, 0.4718], ["Si", 0.3333, 0.8333, 0.4718], ["Si", 0.1667, 1.0, 0.4718], ["Si", 0.3333, 0.3333, 0.4718], ["Si", 0.5, 0.6667, 0.4718], ["Si", 0.5, 0.1667, 0.4718], ["Si", 0.6667, 0.5, 0.4718], ["Si", 0.8333, 0.8333, 0.4718], ["Si", 0.6667, 1.0, 0.4718], ["Si", 0.8333, 0.3333, 0.4718], ["Si", 0.0, 0.6667, 0.4718], ["Si", 0.0, 0.1667, 0.4718], ["C", 0.1667, 0.6667, 0.4585], ["C", 0.3333, 0.0, 0.4585], ["C", 0.1667, 0.1667, 0.4585], ["C", 0.3333, 0.5, 0.4585], ["C", 0.5, 0.8333, 0.4585], ["C", 0.5, 0.3333, 0.4585], ["C", 0.6667, 0.6667, 0.4585], ["C", 0.8333, 0.0, 0.4585], ["C", 0.6667, 0.1667, 0.4585], ["C", 0.8333, 0.5, 0.4585], ["C", 0.0, 0.8333, 0.4585], ["C", 0.0, 0.3333, 0.4585], ["Si", 0.1667, 0.6667, 0.4186], ["Si", 0.3333, 0.0, 0.4186], ["Si", 0.1667, 0.1667, 0.4186], ["Si", 0.3333, 0.5, 0.4186], ["Si", 0.5, 0.8333, 0.4186], ["Si", 0.5, 0.3333, 0.4186], ["Si", 0.6667, 0.6667, 0.4186], ["Si", 0.8333, 0.0, 0.4186], ["Si", 0.6667, 0.1667, 0.4186], ["Si", 0.8333, 0.5, 0.4186], ["Si", 0.0, 0.8333, 0.4186], ["Si", 0.0, 0.3333, 0.4186], ["C", 1.0, 0.5, 0.4055], ["C", 0.1667, 0.8333, 0.4055], ["C", 0.0, 0.0, 0.4055], ["C", 0.1667, 0.3333, 0.4055], ["C", 0.3333, 0.6667, 0.4055], ["C", 0.3333, 0.1667, 0.4055], ["C", 0.5, 0.5, 0.4055], ["C", 0.6667, 0.8333, 0.4055], ["C", 0.5, 1.0, 0.4055], ["C", 0.6667, 0.3333, 0.4055], ["C", 0.8333, 0.6667, 0.4055], ["C", 0.8333, 0.1667, 0.4055], ["Si", 1.0, 0.5, 0.3656], ["Si", 0.1667, 0.8333, 0.3656], ["Si", 0.0, 0.0, 0.3656], ["Si", 0.1667, 0.3333, 0.3656], ["Si", 0.3333, 0.6667, 0.3656], ["Si", 0.3333, 0.1667, 0.3656], ["Si", 0.5, 0.5, 0.3656], ["Si", 0.6667, 0.8333, 0.3656], ["Si", 0.5, 1.0, 0.3656], ["Si", 0.6667, 0.3333, 0.3656], ["Si", 0.8333, 0.6667, 0.3656], ["Si", 0.8333, 0.1667, 0.3656], ["C", 0.1667, 0.6667, 0.3523], ["C", 0.3333, 0.0, 0.3523], ["C", 0.1667, 0.1667, 0.3523], ["C", 0.3333, 0.5, 0.3523], ["C", 0.5, 0.8333, 0.3523], ["C", 0.5, 0.3333, 0.3523], ["C", 0.6667, 0.6667, 0.3523], ["C", 0.8333, 0.0, 0.3523], ["C", 0.6667, 0.1667, 0.3523], ["C", 0.8333, 0.5, 0.3523], ["C", 0.0, 0.8333, 0.3523], ["C", 0.0, 0.3333, 0.3523], ["H", 0.1667, 0.6667, 0.3297], ["H", 0.3333, 0.0, 0.3297], ["H", 0.1667, 0.1667, 0.3297], ["H", 0.3333, 0.5, 0.3297], ["H", 0.5, 0.8333, 0.3297], ["H", 0.5, 0.3333, 0.3297], ["H", 0.6667, 0.6667, 0.3297], ["H", 0.8333, 0.0, 0.3297], ["H", 0.6667, 0.1667, 0.3297], ["H", 0.8333, 0.5, 0.3297], ["H", 0.0, 0.8333, 0.3297], ["H", 0.0, 0.3333, 0.3297], ["Si", 0.9936, 0.5046, 0.9973], ["Si", 0.1687, 0.8397, 0.0016], ["Si", 0.0002, 0.0045, 0.0026], ["Si", 0.1613, 0.3358, 0.9982], ["Si", 0.3315, 0.6677, 0.0017], ["Si", 0.3379, 0.1682, 1.0], ["Si", 0.4934, 0.5004, 0.0009], ["Si", 0.6624, 0.8334, 0.0022], ["Si", 0.4986, 0.9987, 0.0001], ["Si", 0.6711, 0.3513, 0.9969], ["Si", 0.8391, 0.6771, 0.0012], ["Si", 0.822, 0.1584, 0.9981], ["C", 0.1623, 0.6669, 0.0123], ["C", 0.3362, 0.0024, 0.0144], ["C", 0.1697, 0.1727, 0.0124], ["C", 0.3273, 0.4989, 0.0145], ["C", 0.4975, 0.8346, 0.0148], ["C", 0.5017, 0.3374, 0.0125], ["C", 0.6656, 0.667, 0.0128], ["C", 0.8308, 0.0019, 0.014], ["C", 0.6647, 0.1733, 0.0107], ["C", 0.8347, 0.5071, 0.0131], ["C", 0.0025, 0.8393, 0.0155], ["C", 0.9911, 0.3318, 0.0101], ["Si", 0.1651, 0.666, 0.0528], ["Si", 0.3341, 0.0003, 0.0536], ["Si", 0.168, 0.1685, 0.0528], ["Si", 0.3318, 0.4991, 0.0535], ["Si", 0.4992, 0.8336, 0.0539], ["Si", 0.5008, 0.3338, 0.0527], ["Si", 0.6664, 0.6664, 0.0532], ["Si", 0.8329, 0.0009, 0.0536], ["Si", 0.6666, 0.1687, 0.0521], ["Si", 0.8337, 0.5008, 0.0529], ["Si", 0.0006, 0.8341, 0.0542], ["Si", 0.998, 0.3329, 0.0519], ["C", 0.1667, 0.5, 0.0663], ["C", 0.3333, 0.8333, 0.0663], ["C", 0.1667, 1.0, 0.0663], ["C", 0.3333, 0.3333, 0.0663], ["C", 0.5, 0.6667, 0.0663], ["C", 0.5, 0.1667, 0.0663], ["C", 0.6667, 0.5, 0.0663], ["C", 0.8333, 0.8333, 0.0663], ["C", 0.6667, 1.0, 0.0663], ["C", 0.8333, 0.3333, 0.0663], ["C", 0.0, 0.6667, 0.0663], ["C", 0.0, 0.1667, 0.0663], ["Si", 0.1667, 0.5, 0.1062], ["Si", 0.3333, 0.8333, 0.1062], ["Si", 0.1667, 1.0, 0.1062], ["Si", 0.3333, 0.3333, 0.1062], ["Si", 0.5, 0.6667, 0.1062], ["Si", 0.5, 0.1667, 0.1062], ["Si", 0.6667, 0.5, 0.1062], ["Si", 0.8333, 0.8333, 0.1062], ["Si", 0.6667, 1.0, 0.1062], ["Si", 0.8333, 0.3333, 0.1062], ["Si", 0.0, 0.6667, 0.1062], ["Si", 0.0, 0.1667, 0.1062], ["C", 0.1667, 0.6667, 0.1195], ["C", 0.3333, 0.0, 0.1195], ["C", 0.1667, 0.1667, 0.1195], ["C", 0.3333, 0.5, 0.1195], ["C", 0.5, 0.8333, 0.1195], ["C", 0.5, 0.3333, 0.1195], ["C", 0.6667, 0.6667, 0.1195], ["C", 0.8333, 0.0, 0.1195], ["C", 0.6667, 0.1667, 0.1195], ["C", 0.8333, 0.5, 0.1195], ["C", 0.0, 0.8333, 0.1195], ["C", 0.0, 0.3333, 0.1195], ["Si", 0.1667, 0.6667, 0.1593], ["Si", 0.3333, 0.0, 0.1593], ["Si", 0.1667, 0.1667, 0.1593], ["Si", 0.3333, 0.5, 0.1593], ["Si", 0.5, 0.8333, 0.1593], ["Si", 0.5, 0.3333, 0.1593], ["Si", 0.6667, 0.6667, 0.1593], ["Si", 0.8333, 0.0, 0.1593], ["Si", 0.6667, 0.1667, 0.1593], ["Si", 0.8333, 0.5, 0.1593], ["Si", 0.0, 0.8333, 0.1593], ["Si", 0.0, 0.3333, 0.1593], ["C", 1.0, 0.5, 0.1725], ["C", 0.1667, 0.8333, 0.1725], ["C", 0.0, 0.0, 0.1725], ["C", 0.1667, 0.3333, 0.1725], ["C", 0.3333, 0.6667, 0.1725], ["C", 0.3333, 0.1667, 0.1725], ["C", 0.5, 0.5, 0.1725], ["C", 0.6667, 0.8333, 0.1725], ["C", 0.5, 1.0, 0.1725], ["C", 0.6667, 0.3333, 0.1725], ["C", 0.8333, 0.6667, 0.1725], ["C", 0.8333, 0.1667, 0.1725], ["Si", 1.0, 0.5, 0.2124], ["Si", 0.1667, 0.8333, 0.2124], ["Si", 0.0, 0.0, 0.2124], ["Si", 0.1667, 0.3333, 0.2124], ["Si", 0.3333, 0.6667, 0.2124], ["Si", 0.3333, 0.1667, 0.2124], ["Si", 0.5, 0.5, 0.2124], ["Si", 0.6667, 0.8333, 0.2124], ["Si", 0.5, 1.0, 0.2124], ["Si", 0.6667, 0.3333, 0.2124], ["Si", 0.8333, 0.6667, 0.2124], ["Si", 0.8333, 0.1667, 0.2124], ["C", 0.1667, 0.6667, 0.2257], ["C", 0.3333, 0.0, 0.2257], ["C", 0.1667, 0.1667, 0.2257], ["C", 0.3333, 0.5, 0.2257], ["C", 0.5, 0.8333, 0.2257], ["C", 0.5, 0.3333, 0.2257], ["C", 0.6667, 0.6667, 0.2257], ["C", 0.8333, 0.0, 0.2257], ["C", 0.6667, 0.1667, 0.2257], ["C", 0.8333, 0.5, 0.2257], ["C", 0.0, 0.8333, 0.2257], ["C", 0.0, 0.3333, 0.2257], ["H", 0.1667, 0.6667, 0.2483], ["H", 0.3333, 0.0, 0.2483], ["H", 0.1667, 0.1667, 0.2483], ["H", 0.3333, 0.5, 0.2483], ["H", 0.5, 0.8333, 0.2483], ["H", 0.5, 0.3333, 0.2483], ["H", 0.6667, 0.6667, 0.2483], ["H", 0.8333, 0.0, 0.2483], ["H", 0.6667, 0.1667, 0.2483], ["H", 0.8333, 0.5, 0.2483], ["H", 0.0, 0.8333, 0.2483], ["H", 0.0, 0.3333, 0.2483], ["Si", 0.0345, 0.8602, 0.6246], ["O", 0.4324, 0.1093, 0.66], ["Si", 0.0167, 0.8621, 0.9551], ["O", 0.3739, 0.1971, 0.7629], ["Si", 0.6697, 0.0053, 0.6263], ["O", 0.2615, 0.808, 0.7368], ["N", 0.0811, 0.0435, 0.7763], ["O", 0.1542, 0.9163, 0.823], ["N", 0.4893, 0.682, 0.8759], ["O", 0.1787, 0.5086, 0.8883], ["O", 0.0196, 0.891, 0.9224], ["O", 0.9938, 0.9753, 0.6101], ["In", 0.911, 0.3484, 0.7329], ["O", 0.371, 0.5487, 0.922], ["O", 0.3011, 0.6101, 0.8325], ["Si", 0.9293, 0.7735, 0.8979], ["Si", 0.0695, 0.9285, 0.6879], ["In", 0.5668, 0.0366, 0.8388], ["N", 0.1353, 0.5191, 0.7359], ["Si", 0.3439, 0.6354, 0.8972], ["N", 0.6872, 0.0213, 0.6617], ["O", 0.997, 0.6606, 0.7606], ["O", 0.9639, 0.009, 0.8287], ["O", 0.2101, 0.3358, 0.7655], ["O", 0.9125, 0.9251, 0.6862], ["In", 0.98, 0.2997, 0.9352], ["O", 0.697, 0.3899, 0.6137], ["Si", 0.3318, 0.5091, 0.954], ["O", 0.7095, 0.2674, 0.6766], ["O", 0.6951, 0.4056, 0.9632], ["O", 0.7114, 0.5352, 0.772], ["N", 0.734, 0.2436, 0.7617], ["Si", 0.0551, 0.3711, 0.8697], ["Si", 0.8106, 0.1907, 0.6754], ["O", 0.6461, 0.8901, 0.9188], ["O", 0.7367, 0.6542, 0.6983], ["Si", 0.6527, 0.8255, 0.8865], ["N", 0.1311, 0.9539, 0.6538], ["O", 0.7921, 0.1189, 0.962], ["N", 0.5205, 0.0337, 0.7074], ["Si", 0.5576, 0.9204, 0.6876], ["N", 0.1769, 0.5436, 0.6586], ["O", 0.5884, 0.0777, 0.9043], ["N", 0.3009, 0.2708, 0.6624], ["Si", 0.4154, 0.9593, 0.8967], ["N", 0.9231, 0.2206, 0.8903], ["N", 0.1983, 0.0745, 0.7071], ["Si", 0.3172, 0.2602, 0.6986], ["N", 0.3162, 0.1844, 0.6145], ["O", 0.3339, 0.6526, 0.9676], ["N", 0.5586, 0.9736, 0.796], ["Si", 0.4413, 0.597, 0.8432], ["N", 0.1666, 0.358, 0.9617], ["In", 0.3425, 0.033, 0.7313], ["O", 0.6839, 0.9553, 0.8636], ["O", 0.9988, 0.9939, 0.9684], ["Si", 0.0646, 0.41, 0.636], ["O", 0.3524, 0.6902, 0.6127], ["Si", 0.2931, 0.1127, 0.6476], ["Si", 0.2718, 0.4681, 0.7419], ["Si", 0.263, 0.2695, 0.8437], ["O", 0.97, 0.5046, 0.962], ["O", 0.8885, 0.8111, 0.7892], ["O", 0.8484, 0.537, 0.662], ["O", 0.6969, 0.2297, 0.8601], ["Si", 0.9048, 0.9479, 0.7648], ["O", 0.4661, 0.4938, 0.967], ["Si", 0.5422, 0.1774, 0.687], ["O", 0.8761, 0.7094, 0.9671], ["O", 0.2975, 0.3878, 0.7146], ["N", 0.4867, 0.2755, 0.7079], ["N", 0.1668, 0.3523, 0.616], ["Si", 0.2404, 0.2091, 0.7771], ["O", 0.9475, 0.2831, 0.6555], ["Si", 0.6355, 0.9587, 0.9488], ["O", 0.8413, 0.8529, 0.7375], ["Si", 0.7739, 0.8191, 0.7055], ["O", 0.3596, 0.152, 0.9661], ["O", 0.8669, 0.6149, 0.9157], ["O", 0.8235, 0.4777, 0.7172], ["Si", 0.3139, 0.3365, 0.6287], ["O", 0.6355, 0.8417, 0.7048], ["O", 0.8097, 0.1432, 0.6112], ["In", 0.1893, 0.6853, 0.6947], ["O", 0.5258, 0.0045, 0.6126], ["In", 0.4494, 0.7354, 0.7902], ["O", 0.2708, 0.2356, 0.8109], ["O", 0.8703, 0.1842, 0.7061], ["In", 0.1025, 0.6007, 0.8235], ["N", 0.8825, 0.6891, 0.6156], ["O", 0.2232, 0.6835, 0.7865], ["O", 0.9233, 0.6138, 0.8133], ["Si", 0.849, 0.5211, 0.6283], ["O", 0.4605, 0.4793, 0.6151], ["N", 0.8145, 0.3428, 0.9188], ["Si", 0.2072, 0.958, 0.8566], ["O", 0.3316, 0.0105, 0.9186], ["O", 0.8147, 0.0316, 0.7709], ["In", 0.6219, 0.3614, 0.7452], ["Si", 0.035, 0.9477, 0.808], ["O", 0.9831, 0.4314, 0.8487], ["O", 0.3996, 0.4275, 0.8504], ["Si", 0.7451, 0.2204, 0.8917], ["Si", 0.8591, 0.6039, 0.6938], ["O", 0.6644, 0.8591, 0.6132], ["O", 0.0672, 0.8288, 0.8745], ["N", 0.03, 0.7528, 0.6969], ["N", 0.3669, 0.9612, 0.8626], ["N", 0.4912, 0.9817, 0.9628], ["Si", 0.8705, 0.6376, 0.7834], ["N", 0.8087, 0.8183, 0.8851], ["O", 0.6509, 0.8415, 0.9685], ["N", 0.9813, 0.4828, 0.6151], ["O", 0.3551, 0.7886, 0.9064], ["N", 0.4021, 0.793, 0.6718], ["Si", 0.3243, 0.6809, 0.6456], ["Si", 0.3424, 0.0016, 0.9522], ["Si", 0.1519, 0.6689, 0.7555], ["O", 0.4107, 0.6109, 0.7538], ["O", 0.1678, 0.8469, 0.6098], ["O", 0.1234, 0.2839, 0.8531], ["N", 0.1744, 0.8672, 0.9656], ["Si", 0.6955, 0.0855, 0.7749], ["In", 0.9161, 0.0402, 0.8678], ["O", 0.5567, 0.6732, 0.8184], ["Si", 0.8307, 0.4797, 0.9389], ["O", 0.2327, 0.1238, 0.8617]]}, "structure_after_r2scan": {"lattice_angstrom": [[9.228, 5.328, 0.0], [-9.228, 5.328, 0.0], [0.0, 0.0, 47.415]], "sites_fractional": [["Si", 0.9982, 0.4957, 0.5785], ["Si", 0.1692, 0.8333, 0.5755], ["Si", 0.9991, 0.9973, 0.5762], ["Si", 0.1636, 0.3338, 0.5788], ["Si", 0.3367, 0.6692, 0.5775], ["Si", 0.3304, 0.1647, 0.5788], ["Si", 0.4936, 0.4949, 0.5804], ["Si", 0.6669, 0.8339, 0.5782], ["Si", 0.5043, 0.0013, 0.5781], ["Si", 0.6712, 0.342, 0.5791], ["Si", 0.8419, 0.6711, 0.5789], ["Si", 0.8304, 0.1629, 0.5771], ["C", 0.1673, 0.6639, 0.5651], ["C", 0.3374, 0.0016, 0.5651], ["C", 0.1659, 0.1679, 0.5648], ["C", 0.3329, 0.5004, 0.5652], ["C", 0.5013, 0.8339, 0.5642], ["C", 0.4997, 0.3331, 0.566], ["C", 0.6663, 0.6641, 0.5679], ["C", 0.8328, 0.9981, 0.5639], ["C", 0.6674, 0.1716, 0.5651], ["C", 0.8365, 0.5033, 0.5645], ["C", 0.0021, 0.8335, 0.5628], ["C", 0.9982, 0.3307, 0.565], ["Si", 0.1664, 0.6655, 0.525], ["Si", 0.3348, 0.0011, 0.525], ["Si", 0.1665, 0.1672, 0.5251], ["Si", 0.3334, 0.4999, 0.5253], ["Si", 0.5002, 0.8334, 0.5248], ["Si", 0.5001, 0.3334, 0.5257], ["Si", 0.6663, 0.6656, 0.526], ["Si", 0.8331, 0.9995, 0.5246], ["Si", 0.6665, 0.1681, 0.5252], ["Si", 0.8341, 0.5008, 0.525], ["Si", 0.9998, 0.8327, 0.5241], ["Si", 0.9998, 0.3326, 0.525], ["C", 0.1667, 0.5, 0.5117], ["C", 0.3333, 0.8333, 0.5117], ["C", 0.1667, 1.0, 0.5117], ["C", 0.3333, 0.3333, 0.5117], ["C", 0.5, 0.6667, 0.5117], ["C", 0.5, 0.1667, 0.5117], ["C", 0.6667, 0.5, 0.5117], ["C", 0.8333, 0.8333, 0.5117], ["C", 0.6667, 1.0, 0.5117], ["C", 0.8333, 0.3333, 0.5117], ["C", 0.0, 0.6667, 0.5117], ["C", 0.0, 0.1667, 0.5117], ["Si", 0.1667, 0.5, 0.4718], ["Si", 0.3333, 0.8333, 0.4718], ["Si", 0.1667, 1.0, 0.4718], ["Si", 0.3333, 0.3333, 0.4718], ["Si", 0.5, 0.6667, 0.4718], ["Si", 0.5, 0.1667, 0.4718], ["Si", 0.6667, 0.5, 0.4718], ["Si", 0.8333, 0.8333, 0.4718], ["Si", 0.6667, 1.0, 0.4718], ["Si", 0.8333, 0.3333, 0.4718], ["Si", 0.0, 0.6667, 0.4718], ["Si", 0.0, 0.1667, 0.4718], ["C", 0.1667, 0.6667, 0.4585], ["C", 0.3333, 0.0, 0.4585], ["C", 0.1667, 0.1667, 0.4585], ["C", 0.3333, 0.5, 0.4585], ["C", 0.5, 0.8333, 0.4585], ["C", 0.5, 0.3333, 0.4585], ["C", 0.6667, 0.6667, 0.4585], ["C", 0.8333, 0.0, 0.4585], ["C", 0.6667, 0.1667, 0.4585], ["C", 0.8333, 0.5, 0.4585], ["C", 0.0, 0.8333, 0.4585], ["C", 0.0, 0.3333, 0.4585], ["Si", 0.1667, 0.6667, 0.4186], ["Si", 0.3333, 0.0, 0.4186], ["Si", 0.1667, 0.1667, 0.4186], ["Si", 0.3333, 0.5, 0.4186], ["Si", 0.5, 0.8333, 0.4186], ["Si", 0.5, 0.3333, 0.4186], ["Si", 0.6667, 0.6667, 0.4186], ["Si", 0.8333, 0.0, 0.4186], ["Si", 0.6667, 0.1667, 0.4186], ["Si", 0.8333, 0.5, 0.4186], ["Si", 0.0, 0.8333, 0.4186], ["Si", 0.0, 0.3333, 0.4186], ["C", 1.0, 0.5, 0.4055], ["C", 0.1667, 0.8333, 0.4055], ["C", 0.0, 0.0, 0.4055], ["C", 0.1667, 0.3333, 0.4055], ["C", 0.3333, 0.6667, 0.4055], ["C", 0.3333, 0.1667, 0.4055], ["C", 0.5, 0.5, 0.4055], ["C", 0.6667, 0.8333, 0.4055], ["C", 0.5, 1.0, 0.4055], ["C", 0.6667, 0.3333, 0.4055], ["C", 0.8333, 0.6667, 0.4055], ["C", 0.8333, 0.1667, 0.4055], ["Si", 1.0, 0.5, 0.3656], ["Si", 0.1667, 0.8333, 0.3656], ["Si", 0.0, 0.0, 0.3656], ["Si", 0.1667, 0.3333, 0.3656], ["Si", 0.3333, 0.6667, 0.3656], ["Si", 0.3333, 0.1667, 0.3656], ["Si", 0.5, 0.5, 0.3656], ["Si", 0.6667, 0.8333, 0.3656], ["Si", 0.5, 1.0, 0.3656], ["Si", 0.6667, 0.3333, 0.3656], ["Si", 0.8333, 0.6667, 0.3656], ["Si", 0.8333, 0.1667, 0.3656], ["C", 0.1667, 0.6667, 0.3523], ["C", 0.3333, 0.0, 0.3523], ["C", 0.1667, 0.1667, 0.3523], ["C", 0.3333, 0.5, 0.3523], ["C", 0.5, 0.8333, 0.3523], ["C", 0.5, 0.3333, 0.3523], ["C", 0.6667, 0.6667, 0.3523], ["C", 0.8333, 0.0, 0.3523], ["C", 0.6667, 0.1667, 0.3523], ["C", 0.8333, 0.5, 0.3523], ["C", 0.0, 0.8333, 0.3523], ["C", 0.0, 0.3333, 0.3523], ["H", 0.1667, 0.6667, 0.3297], ["H", 0.3333, 0.0, 0.3297], ["H", 0.1667, 0.1667, 0.3297], ["H", 0.3333, 0.5, 0.3297], ["H", 0.5, 0.8333, 0.3297], ["H", 0.5, 0.3333, 0.3297], ["H", 0.6667, 0.6667, 0.3297], ["H", 0.8333, 0.0, 0.3297], ["H", 0.6667, 0.1667, 0.3297], ["H", 0.8333, 0.5, 0.3297], ["H", 0.0, 0.8333, 0.3297], ["H", 0.0, 0.3333, 0.3297], ["Si", 0.9935, 0.4993, 0.9973], ["Si", 0.1684, 0.8352, 0.0013], ["Si", 1.0, 0.0001, 0.0021], ["Si", 0.1603, 0.33, 0.9985], ["Si", 0.3317, 0.6631, 0.0011], ["Si", 0.3379, 0.1637, 0.9994], ["Si", 0.4939, 0.4964, 0.0007], ["Si", 0.6625, 0.8292, 0.0022], ["Si", 0.4988, 0.9941, 0.9998], ["Si", 0.6707, 0.3453, 0.9968], ["Si", 0.8384, 0.6726, 0.001], ["Si", 0.8216, 0.1536, 0.998], ["C", 0.1628, 0.6631, 0.012], ["C", 0.336, 0.9985, 0.0142], ["C", 0.1694, 0.1677, 0.0123], ["C", 0.3276, 0.4954, 0.0144], ["C", 0.4972, 0.8303, 0.0146], ["C", 0.5014, 0.3332, 0.0122], ["C", 0.6654, 0.6633, 0.0128], ["C", 0.8312, 0.998, 0.0138], ["C", 0.6645, 0.169, 0.0106], ["C", 0.8342, 0.503, 0.0129], ["C", 0.0021, 0.8354, 0.0152], ["C", 0.9908, 0.3276, 0.0102], ["Si", 0.1652, 0.6654, 0.0526], ["Si", 0.3342, 0.9997, 0.0534], ["Si", 0.1681, 0.1675, 0.0527], ["Si", 0.3318, 0.4985, 0.0534], ["Si", 0.4989, 0.8328, 0.0537], ["Si", 0.5006, 0.3331, 0.0526], ["Si", 0.6664, 0.6657, 0.0531], ["Si", 0.8331, 0.0003, 0.0534], ["Si", 0.6665, 0.1678, 0.052], ["Si", 0.8336, 0.5003, 0.0528], ["Si", 0.0006, 0.8336, 0.054], ["Si", 0.9976, 0.3319, 0.052], ["C", 0.1667, 0.5, 0.0663], ["C", 0.3333, 0.8333, 0.0663], ["C", 0.1667, 1.0, 0.0663], ["C", 0.3333, 0.3333, 0.0663], ["C", 0.5, 0.6667, 0.0663], ["C", 0.5, 0.1667, 0.0663], ["C", 0.6667, 0.5, 0.0663], ["C", 0.8333, 0.8333, 0.0663], ["C", 0.6667, 1.0, 0.0663], ["C", 0.8333, 0.3333, 0.0663], ["C", 0.0, 0.6667, 0.0663], ["C", 0.0, 0.1667, 0.0663], ["Si", 0.1667, 0.5, 0.1062], ["Si", 0.3333, 0.8333, 0.1062], ["Si", 0.1667, 1.0, 0.1062], ["Si", 0.3333, 0.3333, 0.1062], ["Si", 0.5, 0.6667, 0.1062], ["Si", 0.5, 0.1667, 0.1062], ["Si", 0.6667, 0.5, 0.1062], ["Si", 0.8333, 0.8333, 0.1062], ["Si", 0.6667, 1.0, 0.1062], ["Si", 0.8333, 0.3333, 0.1062], ["Si", 0.0, 0.6667, 0.1062], ["Si", 0.0, 0.1667, 0.1062], ["C", 0.1667, 0.6667, 0.1195], ["C", 0.3333, 0.0, 0.1195], ["C", 0.1667, 0.1667, 0.1195], ["C", 0.3333, 0.5, 0.1195], ["C", 0.5, 0.8333, 0.1195], ["C", 0.5, 0.3333, 0.1195], ["C", 0.6667, 0.6667, 0.1195], ["C", 0.8333, 0.0, 0.1195], ["C", 0.6667, 0.1667, 0.1195], ["C", 0.8333, 0.5, 0.1195], ["C", 0.0, 0.8333, 0.1195], ["C", 0.0, 0.3333, 0.1195], ["Si", 0.1667, 0.6667, 0.1593], ["Si", 0.3333, 0.0, 0.1593], ["Si", 0.1667, 0.1667, 0.1593], ["Si", 0.3333, 0.5, 0.1593], ["Si", 0.5, 0.8333, 0.1593], ["Si", 0.5, 0.3333, 0.1593], ["Si", 0.6667, 0.6667, 0.1593], ["Si", 0.8333, 0.0, 0.1593], ["Si", 0.6667, 0.1667, 0.1593], ["Si", 0.8333, 0.5, 0.1593], ["Si", 0.0, 0.8333, 0.1593], ["Si", 0.0, 0.3333, 0.1593], ["C", 1.0, 0.5, 0.1725], ["C", 0.1667, 0.8333, 0.1725], ["C", 0.0, 0.0, 0.1725], ["C", 0.1667, 0.3333, 0.1725], ["C", 0.3333, 0.6667, 0.1725], ["C", 0.3333, 0.1667, 0.1725], ["C", 0.5, 0.5, 0.1725], ["C", 0.6667, 0.8333, 0.1725], ["C", 0.5, 1.0, 0.1725], ["C", 0.6667, 0.3333, 0.1725], ["C", 0.8333, 0.6667, 0.1725], ["C", 0.8333, 0.1667, 0.1725], ["Si", 1.0, 0.5, 0.2124], ["Si", 0.1667, 0.8333, 0.2124], ["Si", 0.0, 0.0, 0.2124], ["Si", 0.1667, 0.3333, 0.2124], ["Si", 0.3333, 0.6667, 0.2124], ["Si", 0.3333, 0.1667, 0.2124], ["Si", 0.5, 0.5, 0.2124], ["Si", 0.6667, 0.8333, 0.2124], ["Si", 0.5, 1.0, 0.2124], ["Si", 0.6667, 0.3333, 0.2124], ["Si", 0.8333, 0.6667, 0.2124], ["Si", 0.8333, 0.1667, 0.2124], ["C", 0.1667, 0.6667, 0.2257], ["C", 0.3333, 0.0, 0.2257], ["C", 0.1667, 0.1667, 0.2257], ["C", 0.3333, 0.5, 0.2257], ["C", 0.5, 0.8333, 0.2257], ["C", 0.5, 0.3333, 0.2257], ["C", 0.6667, 0.6667, 0.2257], ["C", 0.8333, 0.0, 0.2257], ["C", 0.6667, 0.1667, 0.2257], ["C", 0.8333, 0.5, 0.2257], ["C", 0.0, 0.8333, 0.2257], ["C", 0.0, 0.3333, 0.2257], ["H", 0.1667, 0.6667, 0.2483], ["H", 0.3333, 0.0, 0.2483], ["H", 0.1667, 0.1667, 0.2483], ["H", 0.3333, 0.5, 0.2483], ["H", 0.5, 0.8333, 0.2483], ["H", 0.5, 0.3333, 0.2483], ["H", 0.6667, 0.6667, 0.2483], ["H", 0.8333, 0.0, 0.2483], ["H", 0.6667, 0.1667, 0.2483], ["H", 0.8333, 0.5, 0.2483], ["H", 0.0, 0.8333, 0.2483], ["H", 0.0, 0.3333, 0.2483], ["Si", 0.0322, 0.8523, 0.6246], ["O", 0.4304, 0.0964, 0.6597], ["Si", 0.016, 0.8555, 0.9548], ["O", 0.3723, 0.1721, 0.7635], ["Si", 0.6699, 0.9972, 0.626], ["O", 0.2629, 0.7874, 0.7369], ["N", 0.0813, 0.0161, 0.7771], ["O", 0.1559, 0.8892, 0.8234], ["N", 0.487, 0.6591, 0.8761], ["O", 0.1745, 0.4954, 0.8855], ["O", 0.0168, 0.8786, 0.9219], ["O", 0.9916, 0.9675, 0.6101], ["In", 0.9148, 0.3308, 0.7332], ["O", 0.3547, 0.5224, 0.9214], ["O", 0.306, 0.578, 0.8312], ["Si", 0.9296, 0.7547, 0.8981], ["Si", 0.0706, 0.9129, 0.6882], ["In", 0.5694, 0.0154, 0.8391], ["N", 0.1389, 0.4992, 0.7369], ["Si", 0.3392, 0.6155, 0.8965], ["N", 0.689, 0.0078, 0.6614], ["O", 0.9998, 0.6378, 0.7614], ["O", 0.9677, 0.9834, 0.83], ["O", 0.2065, 0.3082, 0.7659], ["O", 0.9129, 0.908, 0.6876], ["In", 0.98, 0.2831, 0.9354], ["O", 0.6956, 0.3842, 0.6134], ["Si", 0.3283, 0.498, 0.9541], ["O", 0.7078, 0.2516, 0.6759], ["O", 0.6951, 0.3934, 0.9627], ["O", 0.7152, 0.5086, 0.7726], ["N", 0.7358, 0.2197, 0.7614], ["Si", 0.0556, 0.3443, 0.8693], ["Si", 0.8107, 0.1771, 0.6752], ["O", 0.646, 0.8718, 0.9189], ["O", 0.7371, 0.6358, 0.6985], ["Si", 0.6509, 0.803, 0.8869], ["N", 0.1283, 0.9435, 0.6539], ["O", 0.7911, 0.1108, 0.9617], ["N", 0.5201, 0.0178, 0.7067], ["Si", 0.5612, 0.9055, 0.6874], ["N", 0.175, 0.5336, 0.6584], ["O", 0.5905, 0.0591, 0.9053], ["N", 0.3014, 0.2594, 0.6627], ["Si", 0.4167, 0.9398, 0.8971], ["N", 0.9225, 0.2005, 0.8906], ["N", 0.2014, 0.0586, 0.707], ["Si", 0.3186, 0.2447, 0.6989], ["N", 0.314, 0.1752, 0.6145], ["O", 0.3336, 0.6442, 0.967], ["N", 0.5647, 0.9505, 0.7966], ["Si", 0.4472, 0.5707, 0.8437], ["N", 0.1645, 0.3481, 0.9619], ["In", 0.3427, 0.0124, 0.7311], ["O", 0.6835, 0.9326, 0.8637], ["O", 0.9995, 0.9889, 0.9677], ["Si", 0.0622, 0.3998, 0.6357], ["O", 0.3498, 0.6824, 0.6125], ["Si", 0.2914, 0.1014, 0.6475], ["Si", 0.272, 0.4447, 0.7432], ["Si", 0.2691, 0.2441, 0.8447], ["O", 0.9702, 0.4949, 0.9619], ["O", 0.8899, 0.7844, 0.7902], ["O", 0.8475, 0.5229, 0.6619], ["O", 0.6954, 0.2091, 0.8607], ["Si", 0.9049, 0.9208, 0.7659], ["O", 0.4656, 0.4879, 0.9668], ["Si", 0.5413, 0.1621, 0.6867], ["O", 0.8752, 0.7045, 0.9669], ["O", 0.2989, 0.3703, 0.7153], ["N", 0.4886, 0.261, 0.7078], ["N", 0.1659, 0.3441, 0.6159], ["Si", 0.2391, 0.1835, 0.7778], ["O", 0.9482, 0.272, 0.6556], ["Si", 0.634, 0.9491, 0.9481], ["O", 0.8382, 0.8263, 0.7386], ["Si", 0.774, 0.7999, 0.7063], ["O", 0.3604, 0.1451, 0.9654], ["O", 0.8702, 0.5991, 0.9161], ["O", 0.8277, 0.46, 0.717], ["Si", 0.3119, 0.3263, 0.629], ["O", 0.638, 0.8266, 0.7051], ["O", 0.8089, 0.1365, 0.6111], ["In", 0.1913, 0.668, 0.6952], ["O", 0.5267, 0.9981, 0.6125], ["In", 0.4546, 0.7112, 0.7916], ["O", 0.2693, 0.2115, 0.8116], ["O", 0.8687, 0.1679, 0.7059], ["In", 0.1058, 0.5701, 0.823], ["N", 0.8827, 0.6808, 0.6155], ["O", 0.2301, 0.6679, 0.7871], ["O", 0.9272, 0.587, 0.8142], ["Si", 0.8481, 0.5124, 0.6281], ["O", 0.4573, 0.4691, 0.615], ["N", 0.8176, 0.3285, 0.9186], ["Si", 0.2096, 0.9312, 0.8569], ["O", 0.3329, 0.9953, 0.918], ["O", 0.8188, 0.009, 0.7713], ["In", 0.6241, 0.3394, 0.7449], ["Si", 0.0364, 0.9213, 0.8089], ["O", 0.984, 0.3868, 0.8446], ["O", 0.4071, 0.4019, 0.8509], ["Si", 0.7461, 0.2027, 0.8922], ["Si", 0.8611, 0.5877, 0.694], ["O", 0.6644, 0.8519, 0.6127], ["O", 0.068, 0.8059, 0.875], ["N", 0.0325, 0.7371, 0.6968], ["N", 0.3691, 0.9341, 0.8627], ["N", 0.4905, 0.9738, 0.9625], ["Si", 0.8729, 0.6116, 0.7845], ["N", 0.8063, 0.7943, 0.8848], ["O", 0.6507, 0.8352, 0.9684], ["N", 0.9791, 0.4732, 0.6149], ["O", 0.3553, 0.7692, 0.9068], ["N", 0.4056, 0.7768, 0.6721], ["Si", 0.3243, 0.6696, 0.6455], ["Si", 0.3422, 0.9935, 0.9518], ["Si", 0.1562, 0.6494, 0.7563], ["O", 0.4122, 0.5841, 0.7557], ["O", 0.167, 0.8427, 0.6097], ["O", 0.1306, 0.2551, 0.8562], ["N", 0.1738, 0.8618, 0.9652], ["Si", 0.7008, 0.0641, 0.7756], ["In", 0.9147, 0.017, 0.8686], ["O", 0.5657, 0.6504, 0.8195], ["Si", 0.8315, 0.4637, 0.939], ["O", 0.2425, 0.0987, 0.8618]]}, "definitions": "The barrier for holes is the channel's valence edge less the insulator's, and that for electrons is the insulator's conduction edge less the channel's. By our own rule, the glass's valence edge passes over one filled level for every 20 anions, which in oxides usually puts it 0.2 to 0.7 eV under the highest, and with nitrogen can put it further. Its conduction edge passes over up to as many empty levels that are spread over fewer than ten atoms.", "run_times": ["r²SCAN and HSE06 on the channel's crystal (8 atoms): 8 s on 16 vCPUs (Intel Xeon).", "melt, quench and vibrations of the glass with PET-MAD, 6 runs (122 atoms): 2,942 to 3,242 s each on 4 vCPUs (AMD EPYC).", "r²SCAN relaxation of the glass in the DFT code, 5 runs (122 atoms): 268 to 362 s each on 16 vCPUs (Intel Xeon).", "levels of the glass in the DFT code, once with HSE06 and twice with dielectric-dependent PBE0, 5 runs (122 atoms): 294 to 440 s each on 16 vCPUs (Intel Xeon).", "r²SCAN relaxation of the glass in the DFT code, with no result: 646 s on 16 vCPUs (Intel Xeon).", "melt and quench of the insulator on the channel with PET-MAD, 10 runs (295 atoms): 784 to 2,052 s each on 16 vCPUs (AMD EPYC, Intel Xeon).", "r²SCAN relaxation of the stack in the DFT code, 10 runs (391 atoms): 206 to 407 s each on 16 vCPUs (Intel Xeon)."]}